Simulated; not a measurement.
{"formula": "Ag3Sn", "space_group": "P-6m2", "property": "relaxed structure and formation energy", "method": {"name": "r²SCAN", "program": "dft", "known_error": "On alloys and other crystals with few anions or none in our tests, it missed measured formation enthalpies by 0.05 eV per atom and volumes by 1.5% on average. Its competing phases and elements may have used any of our builds. Put on one zero, their energies agreed within 0.13 meV per atom in nine of ten, but about one magnetic run in fifty ended in another state."}, "notes": ["A learned potential took the relaxation's first steps, and DFT finished it. No distortion of lower symmetry was looked for, except any that an order of spins or orbitals brings, so the crystal may be unstable against one.", "The values with spin–orbit coupling rest on a further run, with no atom moved. All the others leave it out.", "The hull is built from a list of measured and predicted phases of these elements, in the same method. Most of those were relaxed by a learned potential and then loosely by DFT, which in a few left the potential's cell as it was.", "In our tests the cohesive energies of 22 transition metals missed by 0.4 eV per atom on average, and a compound carries its elements' errors in proportion.", "The states at the Fermi level are averaged over about 0.1 eV.", "A label such as Ag1 counts that element's sites, in the structure's order.", "The formation energy is relative to fcc Ag and grey Sn.", "r²SCAN puts grey tin, the reference for Sn, about 0.1 eV per atom too far below white tin, the metal (against the real difference in Mehl et al., arXiv:2010.07168). So a metal's formation energy can be about 0.1 eV too high for each Sn atom, as our fit to measured intermetallics also finds, with a wide scatter. That changes its energy above the hull only where elemental Sn is a competing phase."], "values": {"formation_energy_eV_per_atom": 0.129, "energy_above_hull_meV_per_atom": 129, "cohesive_energy_eV_per_atom": 2.84, "band_gap_eV": 0.0, "states_at_fermi_level_per_eV_per_atom": 0.32, "unenhanced_sommerfeld_coefficient_mJ_per_K2_per_mol_of_atoms": 0.76, "density_g_per_cm3": 9.39, "volume_Å3_per_atom": 19.55, "magnetic_order": "none", "formation_energy_with_spin_orbit_eV_per_atom": 0.131, "band_gap_with_spin_orbit_eV": 0.0, "states_at_fermi_level_with_spin_orbit_per_eV_per_atom": 0.33, "dimensions_of_bonding": 3, "is_polar": false, "nearest_neighbours_Å": {"Ag–Ag": 2.87, "Ag–Sn": 3.07}, "neighbours": {"Ag1": "12 Ag (6 at 2.87 and 6 at 3.08 Å) [anticuboctahedron]", "Ag2": "9 Ag (3 at 2.87 and 6 at 3.08 Å) and 3 Sn at 3.07 Å [anticuboctahedron]", "Sn": "6 Ag at 3.07 Å and 6 Sn at 3.08 Å [anticuboctahedron]"}, "lowest_mixture_of_other_formulas": [{"formula": "Ag", "share_of_atoms": 0.75}, {"formula": "Sn", "share_of_atoms": 0.25}], "energy_above_that_mixture_meV_per_atom": 129}, "measured": ["Measured on Ag3Sn (Pmmn): band gap 0 eV (a metal, no gap).", "Measured on Ag3Sn (Cu3Ti type (oP8), Pmmn): density 9.93 g/cm³.", "Measured on Ag3Sn (Pmmn): density 9.83 g/cm³ (aged filings).", "Measured on Ag3Sn (Pmmn): formation enthalpy -18.76 kJ/mol (298.15 K, solid-state EMF at 327-427 K).", "Measured on Ag3Sn (Pmmn): formation enthalpy -18.8 kJ/mol (extrapolated from measurements at 327 to 427 K, at 298 K, by electromotive force measurements).", "Measured on Ag3Sn (Pmmn): volume 18.49 Å³/atom (diffraction)."], "structure": {"cell": {"a": 3.083, "c": 9.501}, "sites": [["Ag", "1a", 0, 0, 0], ["Ag", "2h", "1/3", "2/3", 0.2367], ["Sn", "1b", 0, 0, 0.5]], "relaxed_in": "r²SCAN", "before_relaxation": {"source": "a calculated one from the Alexandria database", "space_group": "P-6m2", "cell": {"a": 3.091, "c": 9.723}, "sites": [["Ag", "1a", 0, 0, 0], ["Ag", "2h", "1/3", "2/3", 0.2368], ["Sn", "1b", 0, 0, 0.5]]}}, "notes_on_the_results": {"notes": ["Another structure of this formula, one built by analogy in space group Cmcm, lies 110 meV per atom below the crystal. That structure has a formation energy of 0.018 eV per atom and 18.9 Å³ per atom, and is listed with 32 atoms in its primitive cell. On its own mesh of k-points, that structure's gap is zero in r²SCAN.", "Another structure of this formula, a measured one (COD 9011118) in space group Pmmn, lies 108 meV per atom below the crystal.", "No lower state came from starting with parallel spins."]}, "run_times": {"relaxation_and_ground_state": ["The learned potential PET-MAD, first guess at the structure, which DFT may not use (4 atoms): 12 s on 4 vCPUs (AMD EPYC).", "r²SCAN single point, 4 runs (4 atoms): from 4 s (576 k-points, light settings) to 8 s (192 k-points, spin-polarised) on 4 vCPUs (AMD EPYC), summing to 23 s.", "r²SCAN relaxation (4 atoms, 576 k-points, 5 steps): 6 s on 4 vCPUs (AMD EPYC).", "r²SCAN relaxation (4 atoms, 3,388 k-points, 4 steps): 9 s on 16 vCPUs (AMD EPYC).", "r²SCAN single point with band energies (4 atoms, 676 k-points, bands at 212 k-points): 8 s on 4 vCPUs (AMD EPYC).", "r²SCAN single point with density of states (4 atoms, 2,166 k-points): 10 s on 4 vCPUs (AMD EPYC).", "r²SCAN+SOC single point with density of states (4 atoms, 2,166 k-points): 18 s on 16 vCPUs (AMD EPYC).", "Together these used 11 vCPU-minutes."]}}